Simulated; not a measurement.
{"material": "amorphous Hf₆₃Si₃₇ oxide", "nominal_atomic_percent": {"Hf": 21.0, "O": 66.67, "Si": 12.33}, "how_its_cells_were_made": "The learned potential PET-MAD-S 1.6 cooled 6 melts of about 100 atoms (starting temperature 4000 to 4500 K) at 87 to 99 K/ps, with its pressure corrected to DFT's, to 45% of their starting temperature, and then to 300 K in a few ps. VASP, in r²SCAN+rVV10 without spin, then relaxed each glass's atoms and volume at 0 K. Springs kept the hot anions from pairing. So fast a quench leaves more disorder than a real glass has, and the composition may really crystallise or unmix.", "cell": "Number 4 of 6. One cell's values scatter about the glass's.", "atoms_in_the_cell": {"Hf": 21, "O": 66, "Si": 12}, "structure": {"method": "A learned potential's quench, last relaxed in r²SCAN+rVV10 by our DFT code.", "cubic_cell_side_angstrom": 10.679, "positions_angstrom": {"Hf": [[4.76, 7.07, 5.39], [10.68, 9.23, 9.31], [2.07, 6.62, 7.64], [4.9, 4.36, 3.67], [2.0, 3.16, 4.97], [0.16, 0.33, 4.29], [7.9, 5.33, 2.05], [4.96, 1.19, 4.27], [3.66, 2.41, 0.8], [6.1, 0.12, 1.43], [8.66, 3.08, 4.67], [5.0, 8.47, 9.12], [7.43, 8.94, 3.65], [2.36, 10.17, 6.99], [0.91, 4.95, 2.61], [7.82, 8.29, 0.42], [9.55, 4.25, 7.83], [0.46, 2.57, 10.29], [1.57, 7.73, 4.48], [5.86, 3.39, 6.58], [10.65, 5.83, 10.41]], "O": [[1.82, 1.37, 4.26], [6.41, 9.74, 7.71], [1.59, 7.17, 2.44], [4.89, 1.13, 0.18], [1.45, 9.65, 5.22], [10.34, 2.34, 8.29], [2.58, 6.53, 5.67], [1.19, 4.13, 0.77], [4.11, 10.32, 8.27], [2.27, 2.65, 9.41], [4.1, 2.91, 5.19], [7.56, 6.08, 0.12], [9.99, 4.71, 5.93], [1.93, 3.86, 6.89], [3.47, 8.44, 4.06], [3.18, 5.34, 8.61], [2.69, 4.41, 3.49], [4.51, 6.89, 10.17], [0.35, 7.66, 6.26], [8.27, 5.62, 8.28], [5.9, 1.29, 6.45], [8.5, 9.81, 9.65], [0.23, 3.6, 3.87], [1.93, 1.3, 1.0], [6.58, 0.19, 3.65], [9.77, 4.04, 9.93], [9.36, 9.44, 4.91], [10.18, 1.61, 1.24], [4.39, 3.02, 7.9], [4.62, 6.29, 3.61], [5.83, 5.04, 8.94], [6.15, 4.62, 2.2], [5.74, 8.72, 2.45], [7.95, 3.35, 6.74], [9.06, 1.3, 3.55], [9.73, 7.7, 10.28], [1.72, 8.61, 8.34], [0.36, 5.74, 8.35], [0.39, 10.26, 2.51], [3.43, 8.58, 1.33], [1.15, 9.23, 0.48], [4.14, 4.24, 0.18], [0.27, 10.54, 7.53], [9.01, 8.75, 7.54], [0.04, 6.35, 4.06], [7.94, 7.34, 2.43], [10.11, 1.73, 5.78], [8.63, 7.1, 5.57], [8.46, 0.63, 7.51], [6.55, 2.92, 4.55], [4.09, 7.72, 7.39], [7.46, 1.53, 1.18], [0.24, 0.37, 10.1], [6.82, 7.59, 8.97], [1.73, 6.82, 10.58], [2.39, 1.44, 7.07], [4.18, 10.63, 2.75], [9.95, 5.67, 1.58], [6.07, 9.35, 10.64], [8.31, 5.09, 4.14], [8.02, 9.74, 1.73], [5.44, 5.18, 5.76], [8.64, 3.42, 2.45], [4.18, 10.37, 5.78], [4.49, 2.46, 2.65], [6.27, 8.3, 5.12]], "Si": [[9.98, 1.14, 7.29], [9.46, 5.87, 4.95], [7.98, 9.9, 8.14], [2.0, 7.91, 1.05], [7.09, 6.01, 9.24], [4.35, 5.32, 9.71], [8.77, 1.87, 2.02], [4.18, 9.0, 2.72], [5.18, 0.0, 7.06], [0.74, 0.19, 1.05], [2.79, 2.84, 7.87], [9.57, 8.32, 6.08]]}}, "density": {"method": "The volume that VASP's r²SCAN+rVV10 gave after the learned potential's quench.", "known_error": "It was 4% from the measured density (root mean square) in 45 oxide glasses and dense films.", "g_per_cm3": 7.01}, "thermal_conductivity": {"method": "Calculated by the harmonic theory of Allen and Feldman, in r²SCAN+rVV10 without spin, by our plane-wave PAW DFT code. That relaxed the cell's atoms again at its volume, to 0.003 eV/Å, and found its force constants by perturbation theory, at 500 eV and Γ. They were interpolated to 4×4×4 wavevectors, with the long-ranged forces of the Born charges. A mode's diffusivity sums its couplings to the others by the heat flux, and we gave that sum's delta function a Gaussian's standard deviation of 1.3 meV, which is four spacings of the lower half of the modes. The modes have Bose–Einstein statistics, and the structure is frozen at every temperature. Anharmonicity, the long free paths of sound waves, any electrons' heat and a film's interfaces are left out.", "known_error": "It usually reads low, and it failed its check on films. For about 55 bulk oxide glasses at room temperature, it gave a median 0.8 of the measured value, and 0.65 to 1.1 for eight in ten. About a quarter of those were measured as diffusivities, which we multiplied by our own heat capacities. For 19 oxide and nitride films the median was 0.8 too, but that range was 0.5 to 1.6, and it predicted the changes between one laboratory's films no better than assuming none. In–Zn and In–Ga–Zn oxides read 0.45 to 0.75, and no oxide of Hf or Zr could be checked. Other temperatures are nearly unchecked, and the cold values can be much lower still, as Si₃N₄'s was at 100 K.", "at_300_k_w_per_m_k": 0.72, "along_x_y_and_z_at_300_k_w_per_m_k": [0.722, 0.772, 0.667], "by_temperature_w_per_m_k": {"100 K": 0.357, "150 K": 0.492, "200 K": 0.592, "250 K": 0.666, "300 K": 0.72, "400 K": 0.792, "500 K": 0.835, "600 K": 0.861}}, "dielectric_response": {"method": "Perturbation theory in r²SCAN+rVV10 by our DFT code, on a shifted 2×2×2 mesh, with the ions' part from the harmonic modes at Γ. One soft mode can dominate that part in a cell.", "known_error": "These weren't themselves checked against measurements. In 356 oxide cells both constants were a median 2% above those of a method in VASP, whose static constant erred by about 25% against measured oxides. That one was 1.6 to 1.8 times too high for five of nine films with much La or Zr, and only 0.4 to 0.6 of the four highest measured constants, those of Nb₂O₅, SrTa₂O₆, LaLuO₃ and a bismuth borate.", "electronic_dielectric_constant": 3.64, "static_dielectric_constant": 13.6, "mean_born_charges_e": {"Hf": 4.81, "O": -2.17, "Si": 3.55}}, "run_times": ["r²SCAN+rVV10 relaxation, perturbation theory with a field and Allen–Feldman sums in our DFT code (99 atoms): 794 s on 16 vCPUs (AMD EPYC)."]}